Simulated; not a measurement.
{"material": "amorphous Hf₀.₇Ta₀.₃O₂.₁₅ on GaN", "family": "amorphous insulators on GaN and silicon carbide", "design": {"channel": "GaN", "host": "Hf", "guest": "Ta", "share": 0.3, "nitrogen": 0}, "what": "one periodic stack of amorphous Hf₀.₇Ta₀.₃O₂.₁₅ and GaN(0001), with two interfaces", "formula": "Ga120Hf23Ta10H18N120O80", "method": "Quenched from the melt with the learned potential PET-MAD, and partly relaxed in r²SCAN with the channel's inner planes held. The barriers use this stack's line-up, HSE06 edges for the channel, and dielectric-dependent PBE0 edges for the vibrating glass. The channel is two mirrored halves, whose backs are capped with hydrogen and face each other across a gap.", "check_against_measurements": {"summary": "Barriers for holes were compared with 18 photoemission values from three groups, mostly of simple oxides on GaN. A change of insulator within one group's values was 0.63 eV off, against 1.03 eV for predicting no change, but among the metal oxides alone it was hardly better than predicting no change. Barriers for electrons failed the same check (1.6 eV off, no better than no change), and oxynitrides, the interface's own dipole and the other properties are unchecked.", "properties": {"barrier for holes": {"bar": "missed, with an error in a change of 0.63 eV, where 0.5 was allowed and predicting no change gives 1.03", "least_change_taken_as_resolved": "0.65 eV"}}, "failed": {"barrier for electrons": "an error in a change of 1.63 eV, against a bar of 0.50 and 1.60 for predicting no change"}}, "known_limit": "Against 12 measured cases on GaN and SiC, ten of this method's conduction edges were within about 0.8 eV, as often high as low. MgO's was about 3 eV too low, and that of an oxide of Al and Ti 1.5 eV too high. So a change in the barrier for electrons between insulators was no better than predicting none.", "caveats": ["By our own rule, a cell is partly crystallised if its cations' strongest Bragg peak is over half a perfect crystal's. Glassy ones have 0.15 to 0.4 of it, and some lie between.", "The hybrid's gaps of these glasses can miss those of real films by about 2 eV either way. Silica's is 9.9 eV against a measured 8.9 (Afanas'ev and Stesmans, 2000), and MgO's barriers on GaN are 2.3 eV for holes and 0.1 for electrons, against a measured 1.2 and 2.8 (Supardan and colleagues, 2019)."], "against_photoemission": "This very pair wasn't compared. In the check's HfO₂ on GaN, the barrier for holes is 0.31 eV above the median of 2 series of measurements (whose values span 1.3 eV). This design may miss by another amount.", "quench_ps": 13.8, "partly_crystallised": false, "strongest_bragg_peak_of_the_cations": 0.177, "barriers_ev": {"electrons": 1.599, "holes": 1.005}, "r2scan_gap_at_one_k_point_ev": 2.396, "largest_force_left_ev_angstrom": 0.094, "structure_from_learned_potential": {"lattice_angstrom": [[9.567, 5.524, 0.0], [-9.567, 5.524, 0.0], [0.0, 0.0, 45.013]], "sites_fractional": [["Ga", 0.9979, 0.4991, 0.6213], ["Ga", 0.1598, 0.8331, 0.6249], ["Ga", 0.9924, 0.9955, 0.6238], ["Ga", 0.1651, 0.3321, 0.6233], ["Ga", 0.3301, 0.6645, 0.6237], ["Ga", 0.3316, 0.1681, 0.624], ["Ga", 0.4988, 0.5018, 0.6226], ["Ga", 0.6647, 0.8346, 0.6218], ["Ga", 0.4961, 0.9971, 0.6222], ["Ga", 0.6644, 0.3299, 0.6236], ["Ga", 0.8282, 0.6571, 0.6241], ["Ga", 0.8322, 0.166, 0.6213], ["N", 0.166, 0.6706, 0.6098], ["N", 0.3276, 0.9994, 0.6099], ["N", 0.162, 0.1626, 0.6103], ["N", 0.3307, 0.4998, 0.6086], ["N", 0.4947, 0.8299, 0.6085], ["N", 0.4979, 0.3322, 0.6093], ["N", 0.6674, 0.6673, 0.6096], ["N", 0.8316, 0.9983, 0.6076], ["N", 0.6626, 0.1627, 0.6088], ["N", 0.8301, 0.496, 0.608], ["N", 0.9937, 0.8287, 0.6099], ["N", 0.0006, 0.3333, 0.6082], ["Ga", 0.1673, 0.668, 0.566], ["Ga", 0.3321, 0.9998, 0.5661], ["Ga", 0.166, 0.166, 0.5662], ["Ga", 0.333, 0.5002, 0.5656], ["Ga", 0.4991, 0.8326, 0.5654], ["Ga", 0.4999, 0.333, 0.5659], ["Ga", 0.6673, 0.6669, 0.5659], ["Ga", 0.8335, 0.9997, 0.565], ["Ga", 0.6662, 0.1663, 0.5655], ["Ga", 0.8327, 0.4997, 0.5653], ["Ga", 0.9991, 0.8325, 0.5662], ["Ga", 0.0005, 0.3334, 0.5652], ["N", 0.0, 0.5, 0.5514], ["N", 0.1667, 0.8333, 0.5514], ["N", 0.0, 0.0, 0.5514], ["N", 0.1667, 0.3333, 0.5514], ["N", 0.3333, 0.6667, 0.5514], ["N", 0.3333, 0.1667, 0.5514], ["N", 0.5, 0.5, 0.5514], ["N", 0.6667, 0.8333, 0.5514], ["N", 0.5, 0.0, 0.5514], ["N", 0.6667, 0.3333, 0.5514], ["N", 0.8333, 0.6667, 0.5514], ["N", 0.8333, 0.1667, 0.5514], ["Ga", 0.0, 0.5, 0.5079], ["Ga", 0.1667, 0.8333, 0.5079], ["Ga", 0.0, 0.0, 0.5079], ["Ga", 0.1667, 0.3333, 0.5079], ["Ga", 0.3333, 0.6667, 0.5079], ["Ga", 0.3333, 0.1667, 0.5079], ["Ga", 0.5, 0.5, 0.5079], ["Ga", 0.6667, 0.8333, 0.5079], ["Ga", 0.5, 0.0, 0.5079], ["Ga", 0.6667, 0.3333, 0.5079], ["Ga", 0.8333, 0.6667, 0.5079], ["Ga", 0.8333, 0.1667, 0.5079], ["N", 0.1667, 0.6667, 0.4937], ["N", 0.3333, 1.0, 0.4937], ["N", 0.1667, 0.1667, 0.4937], ["N", 0.3333, 0.5, 0.4937], ["N", 0.5, 0.8333, 0.4937], ["N", 0.5, 0.3333, 0.4937], ["N", 0.6667, 0.6667, 0.4937], ["N", 0.8333, 1.0, 0.4937], ["N", 0.6667, 0.1667, 0.4937], ["N", 0.8333, 0.5, 0.4937], ["N", 0.0, 0.8333, 0.4937], ["N", 1.0, 0.3333, 0.4937], ["Ga", 0.1667, 0.6667, 0.4502], ["Ga", 0.3333, 1.0, 0.4502], ["Ga", 0.1667, 0.1667, 0.4502], ["Ga", 0.3333, 0.5, 0.4502], ["Ga", 0.5, 0.8333, 0.4502], ["Ga", 0.5, 0.3333, 0.4502], ["Ga", 0.6667, 0.6667, 0.4502], ["Ga", 0.8333, 1.0, 0.4502], ["Ga", 0.6667, 0.1667, 0.4502], ["Ga", 0.8333, 0.5, 0.4502], ["Ga", 0.0, 0.8333, 0.4502], ["Ga", 1.0, 0.3333, 0.4502], ["N", 0.0, 0.5, 0.436], ["N", 0.1667, 0.8333, 0.436], ["N", 0.0, 0.0, 0.436], ["N", 0.1667, 0.3333, 0.436], ["N", 0.3333, 0.6667, 0.436], ["N", 0.3333, 0.1667, 0.436], ["N", 0.5, 0.5, 0.436], ["N", 0.6667, 0.8333, 0.436], ["N", 0.5, 0.0, 0.436], ["N", 0.6667, 0.3333, 0.436], ["N", 0.8333, 0.6667, 0.436], ["N", 0.8333, 0.1667, 0.436], ["Ga", 0.0, 0.5, 0.3925], ["Ga", 0.1667, 0.8333, 0.3925], ["Ga", 0.0, 0.0, 0.3925], ["Ga", 0.1667, 0.3333, 0.3925], ["Ga", 0.3333, 0.6667, 0.3925], ["Ga", 0.3333, 0.1667, 0.3925], ["Ga", 0.5, 0.5, 0.3925], ["Ga", 0.6667, 0.8333, 0.3925], ["Ga", 0.5, 0.0, 0.3925], ["Ga", 0.6667, 0.3333, 0.3925], ["Ga", 0.8333, 0.6667, 0.3925], ["Ga", 0.8333, 0.1667, 0.3925], ["N", 0.1667, 0.6667, 0.3783], ["N", 0.3333, 1.0, 0.3783], ["N", 0.1667, 0.1667, 0.3783], ["N", 0.3333, 0.5, 0.3783], ["N", 0.5, 0.8333, 0.3783], ["N", 0.5, 0.3333, 0.3783], ["N", 0.6667, 0.6667, 0.3783], ["N", 0.8333, 1.0, 0.3783], ["N", 0.6667, 0.1667, 0.3783], ["N", 0.8333, 0.5, 0.3783], ["N", 0.0, 0.8333, 0.3783], ["N", 1.0, 0.3333, 0.3783], ["H", 0.3333, 1.0, 0.3557], ["H", 0.1667, 0.1667, 0.3557], ["H", 0.3333, 0.5, 0.3557], ["H", 0.5, 0.8333, 0.3557], ["H", 0.6667, 0.6667, 0.3557], ["H", 0.6667, 0.1667, 0.3557], ["H", 0.8333, 0.5, 0.3557], ["H", 0.0, 0.8333, 0.3557], ["H", 1.0, 0.3333, 0.3557], ["Ga", 0.9998, 0.5069, 0.0048], ["Ga", 0.1679, 0.8379, 0.9985], ["Ga", 0.0072, 0.0092, 0.9972], ["Ga", 0.1692, 0.3435, 0.0006], ["Ga", 0.3365, 0.6755, 0.9982], ["Ga", 0.3372, 0.169, 0.0003], ["Ga", 0.5021, 0.5043, 0.9997], ["Ga", 0.6685, 0.8383, 0.0016], ["Ga", 0.5063, 0.0065, 0.0001], ["Ga", 0.666, 0.3378, 0.9995], ["Ga", 0.8338, 0.6704, 0.0034], ["Ga", 0.8344, 0.1758, 0.9994], ["N", 0.1705, 0.6742, 0.0144], ["N", 0.3349, 0.0015, 0.0135], ["N", 0.1709, 0.1748, 0.013], ["N", 0.3376, 0.5084, 0.0132], ["N", 0.5025, 0.838, 0.0151], ["N", 0.4994, 0.3372, 0.0143], ["N", 0.6662, 0.6698, 0.0152], ["N", 0.8395, 0.0086, 0.0121], ["N", 0.6704, 0.1752, 0.0145], ["N", 0.8298, 0.5017, 0.0159], ["N", 0.0028, 0.8419, 0.0138], ["N", 0.0015, 0.3383, 0.0155], ["Ga", 0.1688, 0.6689, 0.0577], ["Ga", 0.3336, 0.9997, 0.0572], ["Ga", 0.1672, 0.1676, 0.0571], ["Ga", 0.3344, 0.5018, 0.0571], ["Ga", 0.4998, 0.8336, 0.0577], ["Ga", 0.5001, 0.3339, 0.0576], ["Ga", 0.6659, 0.6666, 0.0582], ["Ga", 0.835, 0.0016, 0.0569], ["Ga", 0.6673, 0.1679, 0.0576], ["Ga", 0.8318, 0.4992, 0.0587], ["Ga", 0.0015, 0.8355, 0.0574], ["Ga", 1.0, 0.333, 0.0583], ["N", 0.0, 0.5, 0.0719], ["N", 0.1667, 0.8333, 0.0719], ["N", 0.0, 0.0, 0.0719], ["N", 0.1667, 0.3333, 0.0719], ["N", 0.3333, 0.6667, 0.0719], ["N", 0.3333, 0.1667, 0.0719], ["N", 0.5, 0.5, 0.0719], ["N", 0.6667, 0.8333, 0.0719], ["N", 0.5, 0.0, 0.0719], ["N", 0.6667, 0.3333, 0.0719], ["N", 0.8333, 0.6667, 0.0719], ["N", 0.8333, 0.1667, 0.0719], ["Ga", 0.0, 0.5, 0.1154], ["Ga", 0.1667, 0.8333, 0.1154], ["Ga", 0.0, 0.0, 0.1154], ["Ga", 0.1667, 0.3333, 0.1154], ["Ga", 0.3333, 0.6667, 0.1154], ["Ga", 0.3333, 0.1667, 0.1154], ["Ga", 0.5, 0.5, 0.1154], ["Ga", 0.6667, 0.8333, 0.1154], ["Ga", 0.5, 0.0, 0.1154], ["Ga", 0.6667, 0.3333, 0.1154], ["Ga", 0.8333, 0.6667, 0.1154], ["Ga", 0.8333, 0.1667, 0.1154], ["N", 0.1667, 0.6667, 0.1296], ["N", 0.3333, 1.0, 0.1296], ["N", 0.1667, 0.1667, 0.1296], ["N", 0.3333, 0.5, 0.1296], ["N", 0.5, 0.8333, 0.1296], ["N", 0.5, 0.3333, 0.1296], ["N", 0.6667, 0.6667, 0.1296], ["N", 0.8333, 1.0, 0.1296], ["N", 0.6667, 0.1667, 0.1296], ["N", 0.8333, 0.5, 0.1296], ["N", 0.0, 0.8333, 0.1296], ["N", 1.0, 0.3333, 0.1296], ["Ga", 0.1667, 0.6667, 0.1731], ["Ga", 0.3333, 1.0, 0.1731], ["Ga", 0.1667, 0.1667, 0.1731], ["Ga", 0.3333, 0.5, 0.1731], ["Ga", 0.5, 0.8333, 0.1731], ["Ga", 0.5, 0.3333, 0.1731], ["Ga", 0.6667, 0.6667, 0.1731], ["Ga", 0.8333, 1.0, 0.1731], ["Ga", 0.6667, 0.1667, 0.1731], ["Ga", 0.8333, 0.5, 0.1731], ["Ga", 0.0, 0.8333, 0.1731], ["Ga", 1.0, 0.3333, 0.1731], ["N", 0.0, 0.5, 0.1873], ["N", 0.1667, 0.8333, 0.1873], ["N", 0.0, 0.0, 0.1873], ["N", 0.1667, 0.3333, 0.1873], ["N", 0.3333, 0.6667, 0.1873], ["N", 0.3333, 0.1667, 0.1873], ["N", 0.5, 0.5, 0.1873], ["N", 0.6667, 0.8333, 0.1873], ["N", 0.5, 0.0, 0.1873], ["N", 0.6667, 0.3333, 0.1873], ["N", 0.8333, 0.6667, 0.1873], ["N", 0.8333, 0.1667, 0.1873], ["Ga", 0.0, 0.5, 0.2308], ["Ga", 0.1667, 0.8333, 0.2308], ["Ga", 0.0, 0.0, 0.2308], ["Ga", 0.1667, 0.3333, 0.2308], ["Ga", 0.3333, 0.6667, 0.2308], ["Ga", 0.3333, 0.1667, 0.2308], ["Ga", 0.5, 0.5, 0.2308], ["Ga", 0.6667, 0.8333, 0.2308], ["Ga", 0.5, 0.0, 0.2308], ["Ga", 0.6667, 0.3333, 0.2308], ["Ga", 0.8333, 0.6667, 0.2308], ["Ga", 0.8333, 0.1667, 0.2308], ["N", 0.1667, 0.6667, 0.245], ["N", 0.3333, 1.0, 0.245], ["N", 0.1667, 0.1667, 0.245], ["N", 0.3333, 0.5, 0.245], ["N", 0.5, 0.8333, 0.245], ["N", 0.5, 0.3333, 0.245], ["N", 0.6667, 0.6667, 0.245], ["N", 0.8333, 1.0, 0.245], ["N", 0.6667, 0.1667, 0.245], ["N", 0.8333, 0.5, 0.245], ["N", 0.0, 0.8333, 0.245], ["N", 1.0, 0.3333, 0.245], ["H", 0.3333, 1.0, 0.2677], ["H", 0.1667, 0.1667, 0.2677], ["H", 0.3333, 0.5, 0.2677], ["H", 0.5, 0.8333, 0.2677], ["H", 0.6667, 0.6667, 0.2677], ["H", 0.6667, 0.1667, 0.2677], ["H", 0.8333, 0.5, 0.2677], ["H", 0.0, 0.8333, 0.2677], ["H", 1.0, 0.3333, 0.2677], ["O", 0.8437, 0.997, 0.8462], ["Hf", 0.9867, 0.6755, 0.9371], ["O", 0.6262, 0.5002, 0.9055], ["O", 0.7246, 0.3071, 0.7263], ["Ta", 0.199, 0.0891, 0.9286], ["O", 0.5747, 0.0873, 0.7599], ["O", 0.987, 0.5219, 0.9637], ["Hf", 0.7881, 0.1664, 0.7454], ["O", 0.3254, 0.6597, 0.6661], ["O", 0.376, 0.0894, 0.728], ["O", 0.5188, 0.5909, 0.7729], ["O", 0.0635, 0.9094, 0.727], ["Hf", 0.7891, 0.6463, 0.8692], ["O", 0.519, 0.5056, 0.9574], ["Ta", 0.9953, 0.7982, 0.7614], ["O", 0.9294, 0.1469, 0.7187], ["O", 0.6627, 0.719, 0.8572], ["Hf", 0.5479, 0.6173, 0.8191], ["O", 0.0754, 0.0751, 0.8907], ["O", 0.0083, 0.4986, 0.662], ["O", 0.396, 0.4101, 0.8279], ["O", 0.0555, 0.0447, 0.9559], ["Hf", 0.9831, 0.4347, 0.8678], ["Ta", 0.9495, 0.1286, 0.8785], ["O", 0.6198, 0.0235, 0.8455], ["O", 0.1695, 0.799, 0.7662], ["O", 0.3512, 0.7117, 0.9581], ["Hf", 0.5383, 0.2631, 0.7469], ["O", 0.4614, 0.9726, 0.6629], ["O", 0.1469, 0.5454, 0.8391], ["O", 0.9488, 0.3459, 0.7667], ["Hf", 0.6762, 0.6729, 0.935], ["O", 0.6631, 0.0048, 0.7089], ["O", 0.5154, 0.2062, 0.9058], ["O", 0.5152, 0.9484, 0.8963], ["Ta", 0.8277, 0.0208, 0.6891], ["O", 0.0154, 0.5349, 0.9097], ["O", 0.5766, 0.7454, 0.9082], ["O", 0.028, 0.2796, 0.8498], ["O", 0.2221, 0.0999, 0.8355], ["Hf", 0.3767, 0.9155, 0.7565], ["O", 0.4495, 0.7256, 0.8354], ["O", 0.8793, 0.5392, 0.8567], ["O", 0.313, 0.2748, 0.9164], ["O", 0.4038, 0.9535, 0.8029], ["O", 0.9471, 0.6337, 0.7193], ["Hf", 0.2909, 0.7318, 0.8161], ["Hf", 0.3346, 0.5602, 0.7543], ["O", 0.1711, 0.5665, 0.784], ["Hf", 0.3254, 0.998, 0.6876], ["O", 0.687, 0.3314, 0.6632], ["Hf", 0.5135, 0.8558, 0.9377], ["Hf", 0.6328, 0.875, 0.8704], ["O", 0.0625, 0.1773, 0.8018], ["O", 0.9545, 0.9636, 0.665], ["O", 0.784, 0.0149, 0.8992], ["O", 0.8643, 0.23, 0.959], ["Ta", 0.6741, 0.7675, 0.7517], ["O", 0.8669, 0.7294, 0.9101], ["Hf", 0.4949, 0.8215, 0.6896], ["Hf", 0.0324, 0.5421, 0.7482], ["O", 0.1915, 0.3469, 0.6642], ["Ta", 0.6004, 0.1427, 0.8778], ["O", 0.5145, 0.71, 0.7242], ["Hf", 0.9453, 0.8029, 0.6914], ["Hf", 0.1593, 0.4839, 0.6886], ["O", 0.1577, 0.3876, 0.9605], ["Hf", 0.378, 0.3603, 0.6888], ["Ta", 0.5107, 0.3404, 0.9312], ["O", 0.5501, 0.0157, 0.9612], ["O", 0.7771, 0.9638, 0.757], ["O", 0.406, 0.7622, 0.7726], ["O", 0.2822, 0.4304, 0.7167], ["O", 0.8556, 0.1564, 0.6608], ["O", 0.9767, 0.4082, 0.7119], ["O", 0.3767, 0.2224, 0.7788], ["O", 0.6611, 0.8195, 0.9606], ["O", 0.8413, 0.6315, 0.6654], ["Hf", 0.5969, 0.1175, 0.808], ["O", 0.9911, 0.9144, 0.7894], ["O", 0.9326, 0.602, 0.7812], ["O", 0.8836, 0.3615, 0.8245], ["O", 0.5587, 0.2126, 0.8439], ["O", 0.6876, 0.5514, 0.8274], ["O", 0.2173, 0.8304, 0.8447], ["O", 0.7916, 0.834, 0.7091], ["O", 0.3381, 0.1737, 0.6668], ["Ta", 0.1515, 0.9403, 0.86], ["O", 0.3489, 0.1596, 0.9586], ["O", 0.6551, 0.863, 0.6619], ["O", 0.8267, 0.6615, 0.9624], ["O", 0.5143, 0.3866, 0.72], ["O", 0.787, 0.2647, 0.8825], ["O", 0.6369, 0.3422, 0.959], ["O", 0.2129, 0.6088, 0.7264], ["O", 0.6984, 0.7986, 0.798], ["O", 0.2108, 0.9577, 0.9013], ["O", 0.7775, 0.1231, 0.7937], ["Hf", 0.837, 0.4521, 0.6898], ["O", 0.363, 0.8638, 0.7129], ["Ta", 0.2742, 0.2536, 0.8061], ["Ta", 0.0098, 0.3801, 0.9407], ["Hf", 0.0585, 0.3686, 0.8056], ["O", 0.9631, 0.8223, 0.8549], ["O", 0.1384, 0.8319, 0.9574], ["O", 0.6511, 0.3156, 0.7878], ["O", 0.021, 0.3034, 0.9035], ["Hf", 0.8648, 0.0, 0.8012], ["O", 0.2466, 0.3923, 0.7827], ["Hf", 0.7992, 0.4726, 0.8109], ["O", 0.7924, 0.6949, 0.754], ["O", 0.4983, 0.5052, 0.6628], ["O", 0.1437, 0.8604, 0.6673]]}, "structure_after_r2scan": {"lattice_angstrom": [[9.567, 5.524, 0.0], [-9.567, 5.524, 0.0], [0.0, 0.0, 45.013]], "sites_fractional": [["Ga", 0.998, 0.496, 0.6215], ["Ga", 0.1601, 0.8299, 0.6247], ["Ga", 0.9925, 0.9916, 0.6239], ["Ga", 0.1657, 0.3283, 0.6233], ["Ga", 0.3301, 0.6609, 0.6238], ["Ga", 0.3321, 0.1642, 0.6242], ["Ga", 0.4989, 0.4981, 0.623], ["Ga", 0.6647, 0.8313, 0.622], ["Ga", 0.4968, 0.994, 0.6227], ["Ga", 0.6647, 0.3266, 0.6236], ["Ga", 0.8285, 0.6536, 0.6243], ["Ga", 0.8328, 0.1626, 0.6219], ["N", 0.1662, 0.6673, 0.6099], ["N", 0.3286, 0.9963, 0.6099], ["N", 0.1625, 0.1588, 0.6103], ["N", 0.3313, 0.4968, 0.6087], ["N", 0.4949, 0.8269, 0.6087], ["N", 0.4981, 0.329, 0.6094], ["N", 0.6675, 0.664, 0.6097], ["N", 0.8318, 0.9951, 0.6078], ["N", 0.6634, 0.1593, 0.6089], ["N", 0.8305, 0.4929, 0.608], ["N", 0.9938, 0.8254, 0.6098], ["N", 0.0008, 0.33, 0.6084], ["Ga", 0.1673, 0.6676, 0.5661], ["Ga", 0.3324, 0.9996, 0.5662], ["Ga", 0.166, 0.1655, 0.5663], ["Ga", 0.3331, 0.5, 0.5657], ["Ga", 0.4991, 0.8324, 0.5656], ["Ga", 0.4999, 0.3327, 0.566], ["Ga", 0.6673, 0.6664, 0.566], ["Ga", 0.8335, 0.9994, 0.5652], ["Ga", 0.6663, 0.1659, 0.5657], ["Ga", 0.8328, 0.4993, 0.5654], ["Ga", 0.999, 0.8321, 0.5663], ["Ga", 0.0005, 0.3329, 0.5654], ["N", 0.0, 0.5, 0.5514], ["N", 0.1667, 0.8333, 0.5514], ["N", 0.0, 0.0, 0.5514], ["N", 0.1667, 0.3333, 0.5514], ["N", 0.3333, 0.6667, 0.5514], ["N", 0.3333, 0.1667, 0.5514], ["N", 0.5, 0.5, 0.5514], ["N", 0.6667, 0.8333, 0.5514], ["N", 0.5, 0.0, 0.5514], ["N", 0.6667, 0.3333, 0.5514], ["N", 0.8333, 0.6667, 0.5514], ["N", 0.8333, 0.1667, 0.5514], ["Ga", 0.0, 0.5, 0.5079], ["Ga", 0.1667, 0.8333, 0.5079], ["Ga", 0.0, 0.0, 0.5079], ["Ga", 0.1667, 0.3333, 0.5079], ["Ga", 0.3333, 0.6667, 0.5079], ["Ga", 0.3333, 0.1667, 0.5079], ["Ga", 0.5, 0.5, 0.5079], ["Ga", 0.6667, 0.8333, 0.5079], ["Ga", 0.5, 0.0, 0.5079], ["Ga", 0.6667, 0.3333, 0.5079], ["Ga", 0.8333, 0.6667, 0.5079], ["Ga", 0.8333, 0.1667, 0.5079], ["N", 0.1667, 0.6667, 0.4937], ["N", 0.3333, 1.0, 0.4937], ["N", 0.1667, 0.1667, 0.4937], ["N", 0.3333, 0.5, 0.4937], ["N", 0.5, 0.8333, 0.4937], ["N", 0.5, 0.3333, 0.4937], ["N", 0.6667, 0.6667, 0.4937], ["N", 0.8333, 1.0, 0.4937], ["N", 0.6667, 0.1667, 0.4937], ["N", 0.8333, 0.5, 0.4937], ["N", 0.0, 0.8333, 0.4937], ["N", 1.0, 0.3333, 0.4937], ["Ga", 0.1667, 0.6667, 0.4502], ["Ga", 0.3333, 1.0, 0.4502], ["Ga", 0.1667, 0.1667, 0.4502], ["Ga", 0.3333, 0.5, 0.4502], ["Ga", 0.5, 0.8333, 0.4502], ["Ga", 0.5, 0.3333, 0.4502], ["Ga", 0.6667, 0.6667, 0.4502], ["Ga", 0.8333, 1.0, 0.4502], ["Ga", 0.6667, 0.1667, 0.4502], ["Ga", 0.8333, 0.5, 0.4502], ["Ga", 0.0, 0.8333, 0.4502], ["Ga", 1.0, 0.3333, 0.4502], ["N", 0.0, 0.5, 0.436], ["N", 0.1667, 0.8333, 0.436], ["N", 0.0, 0.0, 0.436], ["N", 0.1667, 0.3333, 0.436], ["N", 0.3333, 0.6667, 0.436], ["N", 0.3333, 0.1667, 0.436], ["N", 0.5, 0.5, 0.436], ["N", 0.6667, 0.8333, 0.436], ["N", 0.5, 0.0, 0.436], ["N", 0.6667, 0.3333, 0.436], ["N", 0.8333, 0.6667, 0.436], ["N", 0.8333, 0.1667, 0.436], ["Ga", 0.0, 0.5, 0.3925], ["Ga", 0.1667, 0.8333, 0.3925], ["Ga", 0.0, 0.0, 0.3925], ["Ga", 0.1667, 0.3333, 0.3925], ["Ga", 0.3333, 0.6667, 0.3925], ["Ga", 0.3333, 0.1667, 0.3925], ["Ga", 0.5, 0.5, 0.3925], ["Ga", 0.6667, 0.8333, 0.3925], ["Ga", 0.5, 0.0, 0.3925], ["Ga", 0.6667, 0.3333, 0.3925], ["Ga", 0.8333, 0.6667, 0.3925], ["Ga", 0.8333, 0.1667, 0.3925], ["N", 0.1667, 0.6667, 0.3783], ["N", 0.3333, 1.0, 0.3783], ["N", 0.1667, 0.1667, 0.3783], ["N", 0.3333, 0.5, 0.3783], ["N", 0.5, 0.8333, 0.3783], ["N", 0.5, 0.3333, 0.3783], ["N", 0.6667, 0.6667, 0.3783], ["N", 0.8333, 1.0, 0.3783], ["N", 0.6667, 0.1667, 0.3783], ["N", 0.8333, 0.5, 0.3783], ["N", 0.0, 0.8333, 0.3783], ["N", 1.0, 0.3333, 0.3783], ["H", 0.3333, 1.0, 0.3557], ["H", 0.1667, 0.1667, 0.3557], ["H", 0.3333, 0.5, 0.3557], ["H", 0.5, 0.8333, 0.3557], ["H", 0.6667, 0.6667, 0.3557], ["H", 0.6667, 0.1667, 0.3557], ["H", 0.8333, 0.5, 0.3557], ["H", 0.0, 0.8333, 0.3557], ["H", 1.0, 0.3333, 0.3557], ["Ga", 0.0012, 0.5083, 0.0033], ["Ga", 0.1692, 0.8401, 0.9991], ["Ga", 0.0059, 0.0081, 0.9981], ["Ga", 0.1698, 0.3437, 0.0003], ["Ga", 0.3367, 0.6749, 0.9982], ["Ga", 0.3374, 0.1673, 0.0009], ["Ga", 0.5019, 0.5019, 0.9994], ["Ga", 0.6688, 0.8356, 0.0016], ["Ga", 0.5079, 0.0049, 1.0], ["Ga", 0.6647, 0.3352, 0.9991], ["Ga", 0.8362, 0.6699, 0.0022], ["Ga", 0.8346, 0.177, 0.999], ["N", 0.171, 0.6752, 0.0142], ["N", 0.3374, 0.0009, 0.0141], ["N", 0.1709, 0.1745, 0.013], ["N", 0.3384, 0.508, 0.0132], ["N", 0.5033, 0.8361, 0.0152], ["N", 0.4995, 0.3359, 0.0145], ["N", 0.668, 0.6674, 0.0148], ["N", 0.8387, 0.0087, 0.012], ["N", 0.6705, 0.1742, 0.0146], ["N", 0.8305, 0.5005, 0.0151], ["N", 0.003, 0.8415, 0.0141], ["N", 0.0026, 0.3399, 0.0152], ["Ga", 0.1685, 0.6688, 0.0576], ["Ga", 0.3341, 0.9995, 0.0575], ["Ga", 0.1672, 0.1678, 0.0571], ["Ga", 0.3346, 0.5018, 0.057], ["Ga", 0.4998, 0.8334, 0.0577], ["Ga", 0.5002, 0.334, 0.0576], ["Ga", 0.6662, 0.6662, 0.0579], ["Ga", 0.8346, 0.0017, 0.0568], ["Ga", 0.6672, 0.1678, 0.0575], ["Ga", 0.8319, 0.4991, 0.0581], ["Ga", 0.001, 0.835, 0.0575], ["Ga", 0.0001, 0.3336, 0.058], ["N", 0.0, 0.5, 0.0719], ["N", 0.1667, 0.8333, 0.0719], ["N", 0.0, 0.0, 0.0719], ["N", 0.1667, 0.3333, 0.0719], ["N", 0.3333, 0.6667, 0.0719], ["N", 0.3333, 0.1667, 0.0719], ["N", 0.5, 0.5, 0.0719], ["N", 0.6667, 0.8333, 0.0719], ["N", 0.5, 0.0, 0.0719], ["N", 0.6667, 0.3333, 0.0719], ["N", 0.8333, 0.6667, 0.0719], ["N", 0.8333, 0.1667, 0.0719], ["Ga", 0.0, 0.5, 0.1154], ["Ga", 0.1667, 0.8333, 0.1154], ["Ga", 0.0, 0.0, 0.1154], ["Ga", 0.1667, 0.3333, 0.1154], ["Ga", 0.3333, 0.6667, 0.1154], ["Ga", 0.3333, 0.1667, 0.1154], ["Ga", 0.5, 0.5, 0.1154], ["Ga", 0.6667, 0.8333, 0.1154], ["Ga", 0.5, 0.0, 0.1154], ["Ga", 0.6667, 0.3333, 0.1154], ["Ga", 0.8333, 0.6667, 0.1154], ["Ga", 0.8333, 0.1667, 0.1154], ["N", 0.1667, 0.6667, 0.1296], ["N", 0.3333, 1.0, 0.1296], ["N", 0.1667, 0.1667, 0.1296], ["N", 0.3333, 0.5, 0.1296], ["N", 0.5, 0.8333, 0.1296], ["N", 0.5, 0.3333, 0.1296], ["N", 0.6667, 0.6667, 0.1296], ["N", 0.8333, 1.0, 0.1296], ["N", 0.6667, 0.1667, 0.1296], ["N", 0.8333, 0.5, 0.1296], ["N", 0.0, 0.8333, 0.1296], ["N", 1.0, 0.3333, 0.1296], ["Ga", 0.1667, 0.6667, 0.1731], ["Ga", 0.3333, 1.0, 0.1731], ["Ga", 0.1667, 0.1667, 0.1731], ["Ga", 0.3333, 0.5, 0.1731], ["Ga", 0.5, 0.8333, 0.1731], ["Ga", 0.5, 0.3333, 0.1731], ["Ga", 0.6667, 0.6667, 0.1731], ["Ga", 0.8333, 1.0, 0.1731], ["Ga", 0.6667, 0.1667, 0.1731], ["Ga", 0.8333, 0.5, 0.1731], ["Ga", 0.0, 0.8333, 0.1731], ["Ga", 1.0, 0.3333, 0.1731], ["N", 0.0, 0.5, 0.1873], ["N", 0.1667, 0.8333, 0.1873], ["N", 0.0, 0.0, 0.1873], ["N", 0.1667, 0.3333, 0.1873], ["N", 0.3333, 0.6667, 0.1873], ["N", 0.3333, 0.1667, 0.1873], ["N", 0.5, 0.5, 0.1873], ["N", 0.6667, 0.8333, 0.1873], ["N", 0.5, 0.0, 0.1873], ["N", 0.6667, 0.3333, 0.1873], ["N", 0.8333, 0.6667, 0.1873], ["N", 0.8333, 0.1667, 0.1873], ["Ga", 0.0, 0.5, 0.2308], ["Ga", 0.1667, 0.8333, 0.2308], ["Ga", 0.0, 0.0, 0.2308], ["Ga", 0.1667, 0.3333, 0.2308], ["Ga", 0.3333, 0.6667, 0.2308], ["Ga", 0.3333, 0.1667, 0.2308], ["Ga", 0.5, 0.5, 0.2308], ["Ga", 0.6667, 0.8333, 0.2308], ["Ga", 0.5, 0.0, 0.2308], ["Ga", 0.6667, 0.3333, 0.2308], ["Ga", 0.8333, 0.6667, 0.2308], ["Ga", 0.8333, 0.1667, 0.2308], ["N", 0.1667, 0.6667, 0.245], ["N", 0.3333, 1.0, 0.245], ["N", 0.1667, 0.1667, 0.245], ["N", 0.3333, 0.5, 0.245], ["N", 0.5, 0.8333, 0.245], ["N", 0.5, 0.3333, 0.245], ["N", 0.6667, 0.6667, 0.245], ["N", 0.8333, 1.0, 0.245], ["N", 0.6667, 0.1667, 0.245], ["N", 0.8333, 0.5, 0.245], ["N", 0.0, 0.8333, 0.245], ["N", 1.0, 0.3333, 0.245], ["H", 0.3333, 1.0, 0.2677], ["H", 0.1667, 0.1667, 0.2677], ["H", 0.3333, 0.5, 0.2677], ["H", 0.5, 0.8333, 0.2677], ["H", 0.6667, 0.6667, 0.2677], ["H", 0.6667, 0.1667, 0.2677], ["H", 0.8333, 0.5, 0.2677], ["H", 0.0, 0.8333, 0.2677], ["H", 1.0, 0.3333, 0.2677], ["O", 0.8427, 0.9846, 0.8475], ["Hf", 0.0032, 0.6887, 0.9337], ["O", 0.6154, 0.4825, 0.9054], ["O", 0.7225, 0.2926, 0.7268], ["Ta", 0.1857, 0.0513, 0.9314], ["O", 0.5693, 0.0696, 0.7603], ["O", 0.0031, 0.5368, 0.9623], ["Hf", 0.7814, 0.1454, 0.7457], ["O", 0.3242, 0.6509, 0.666], ["O", 0.3746, 0.0771, 0.7282], ["O", 0.5118, 0.5745, 0.7729], ["O", 0.067, 0.8903, 0.7271], ["Hf", 0.7708, 0.6182, 0.8687], ["O", 0.5157, 0.4928, 0.9574], ["Ta", 0.9907, 0.7774, 0.7613], ["O", 0.9264, 0.1314, 0.7192], ["O", 0.6496, 0.6991, 0.857], ["Hf", 0.536, 0.5969, 0.819], ["O", 0.0734, 0.0536, 0.8919], ["O", 0.0078, 0.4915, 0.6621], ["O", 0.3901, 0.3876, 0.8287], ["O", 0.0473, 0.037, 0.9564], ["Hf", 0.9813, 0.4209, 0.8671], ["Ta", 0.9537, 0.1178, 0.8799], ["O", 0.6135, 0.0048, 0.846], ["O", 0.1653, 0.783, 0.7697], ["O", 0.35, 0.7077, 0.958], ["Hf", 0.536, 0.2489, 0.7472], ["O", 0.4609, 0.9648, 0.6633], ["O", 0.1395, 0.529, 0.8384], ["O", 0.9435, 0.3237, 0.7665], ["Hf", 0.6754, 0.6581, 0.9351], ["O", 0.6609, 0.9923, 0.7093], ["O", 0.5141, 0.1886, 0.9063], ["O", 0.5174, 0.9355, 0.8968], ["Ta", 0.8263, 0.0089, 0.689], ["O", 0.0199, 0.5321, 0.9084], ["O", 0.5804, 0.7352, 0.9088], ["O", 0.0282, 0.2643, 0.8502], ["O", 0.2082, 0.0766, 0.8365], ["Hf", 0.3694, 0.9016, 0.7569], ["O", 0.4348, 0.7012, 0.8327], ["O", 0.8672, 0.5158, 0.8569], ["O", 0.3037, 0.2373, 0.9166], ["O", 0.3996, 0.937, 0.8034], ["O", 0.9429, 0.6182, 0.7198], ["Hf", 0.2796, 0.7143, 0.8148], ["Hf", 0.3284, 0.5432, 0.7544], ["O", 0.164, 0.5451, 0.7833], ["Hf", 0.3234, 0.9867, 0.6879], ["O", 0.6856, 0.3223, 0.6631], ["Hf", 0.5174, 0.8469, 0.9379], ["Hf", 0.64, 0.8653, 0.8712], ["O", 0.0556, 0.1572, 0.8017], ["O", 0.9542, 0.9544, 0.665], ["O", 0.7882, 0.0026, 0.9007], ["O", 0.866, 0.2408, 0.9594], ["Ta", 0.6701, 0.7501, 0.7522], ["O", 0.8583, 0.709, 0.9085], ["Hf", 0.4925, 0.8103, 0.6902], ["Hf", 0.0237, 0.5184, 0.7482], ["O", 0.192, 0.3381, 0.664], ["Ta", 0.6016, 0.1292, 0.8778], ["O", 0.5131, 0.6982, 0.7242], ["Hf", 0.9457, 0.7926, 0.6912], ["Hf", 0.1573, 0.4733, 0.6885], ["O", 0.1593, 0.3875, 0.9605], ["Hf", 0.3786, 0.3503, 0.6889], ["Ta", 0.5002, 0.3201, 0.9309], ["O", 0.5573, 0.0075, 0.9617], ["O", 0.7741, 0.9461, 0.7575], ["O", 0.397, 0.7464, 0.7716], ["O", 0.2814, 0.4194, 0.7166], ["O", 0.8544, 0.1471, 0.6613], ["O", 0.9727, 0.3918, 0.7112], ["O", 0.3721, 0.201, 0.78], ["O", 0.6599, 0.8059, 0.9611], ["O", 0.8413, 0.6229, 0.6653], ["Hf", 0.5926, 0.0995, 0.8083], ["O", 0.9824, 0.893, 0.7889], ["O", 0.9247, 0.5803, 0.7809], ["O", 0.8799, 0.3432, 0.8245], ["O", 0.5654, 0.2037, 0.844], ["O", 0.6792, 0.5324, 0.8268], ["O", 0.2038, 0.8104, 0.8447], ["O", 0.7933, 0.8238, 0.709], ["O", 0.3379, 0.1641, 0.6669], ["Ta", 0.1303, 0.9127, 0.8602], ["O", 0.3442, 0.1448, 0.96], ["O", 0.6525, 0.8529, 0.6622], ["O", 0.84, 0.6667, 0.9613], ["O", 0.513, 0.3734, 0.7203], ["O", 0.7883, 0.2471, 0.8828], ["O", 0.6296, 0.3286, 0.959], ["O", 0.2057, 0.593, 0.7265], ["O", 0.6923, 0.7793, 0.7983], ["O", 0.1603, 0.8935, 0.9035], ["O", 0.7718, 0.1029, 0.7944], ["Hf", 0.8347, 0.4398, 0.6901], ["O", 0.3577, 0.8501, 0.713], ["Ta", 0.2678, 0.2324, 0.8068], ["Ta", 0.0143, 0.384, 0.94], ["Hf", 0.0532, 0.3478, 0.8053], ["O", 0.9449, 0.7969, 0.8528], ["O", 0.1457, 0.8527, 0.9578], ["O", 0.6484, 0.2977, 0.7878], ["O", 0.0217, 0.2935, 0.9043], ["Hf", 0.8591, 0.9797, 0.8018], ["O", 0.2433, 0.374, 0.7831], ["Hf", 0.7932, 0.4536, 0.8113], ["O", 0.7862, 0.6756, 0.7539], ["O", 0.4986, 0.4964, 0.6632], ["O", 0.143, 0.8521, 0.6669]]}, "definitions": "The barrier for holes is the channel's valence edge less the insulator's, and that for electrons is the insulator's conduction edge less the channel's. By our own rule, the glass's valence edge passes over one filled level for every 20 anions, which in oxides usually puts it 0.2 to 0.7 eV under the highest, and with nitrogen can put it further. Its conduction edge passes over up to as many empty levels that are spread over fewer than ten atoms.", "run_times": ["r²SCAN and HSE06 on the channel's crystal (4 atoms): 11 s on 16 vCPUs (Intel Xeon).", "melt, quench and vibrations of the glass with PET-MAD, 6 runs (104 atoms): 1,465 to 3,469 s each on 4 vCPUs (AMD EPYC, Intel Xeon).", "r²SCAN relaxation of the glass in the DFT code, 6 runs (104 atoms): 164 to 480 s each on 16 vCPUs (AMD EPYC).", "levels of the glass in the DFT code, once with HSE06 and twice with dielectric-dependent PBE0, 6 runs (104 atoms): 425 to 805 s each on 16 vCPUs (AMD EPYC, Intel Xeon).", "melt and quench of the insulator on the channel with PET-MAD, 10 runs (281 atoms): 638 to 2,534 s each on 16 vCPUs (AMD EPYC, Intel Xeon).", "r²SCAN relaxation of the stack in the DFT code, 10 runs (371 atoms): 444 to 1,851 s each on 16 vCPUs (AMD EPYC, Intel Xeon)."]}